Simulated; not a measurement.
{"material": "amorphous Hf₉₀Al₁₀ oxynitride with 45% N", "nominal_atomic_percent": {"Al": 3.86, "Hf": 34.72, "N": 27.64, "O": 33.78}, "how_its_cells_were_made": "The learned potential PET-MAD-S 1.6 cooled 6 melts of about 101 atoms (starting temperature 4300 to 4500 K) at 94 to 300 K/ps, with its pressure corrected to DFT's, to 45% of their starting temperature, and then to 300 K in a few ps. VASP, in r²SCAN+rVV10 without spin, then relaxed each glass's atoms and volume at 0 K. Springs kept the hot anions from pairing. So fast a quench leaves more disorder than a real glass has, and the composition may really crystallise or unmix.", "cell": "Number 3 of 6. One cell's values scatter about the glass's.", "atoms_in_the_cell": {"Al": 4, "Hf": 35, "N": 28, "O": 34}, "structure": {"method": "A learned potential's quench, last relaxed in r²SCAN+rVV10 by our DFT code.", "cubic_cell_side_angstrom": 10.823, "positions_angstrom": {"Al": [[8.04, 9.3, 8.56], [7.36, 2.5, 3.13], [6.09, 5.17, 2.02], [3.79, 5.76, 3.94]], "Hf": [[10.44, 3.34, 3.17], [1.26, 8.42, 7.27], [3.42, 5.16, 6.78], [4.24, 10.35, 7.08], [2.44, 8.9, 4.24], [4.49, 2.42, 5.36], [10.66, 9.38, 0.01], [0.3, 3.93, 9.25], [3.15, 10.24, 10.41], [7.5, 0.81, 5.61], [7.59, 10.74, 0.3], [1.14, 0.65, 5.89], [9.67, 0.97, 8.1], [10.15, 0.23, 3.26], [9.43, 6.48, 8.84], [8.3, 8.24, 2.14], [2.24, 7.1, 9.94], [8.05, 5.89, 4.07], [5.19, 4.91, 9.71], [2.78, 2.41, 8.36], [10.44, 6.27, 0.96], [2.52, 0.9, 2.4], [9.43, 8.95, 5.67], [0.4, 3.89, 6.34], [0.08, 1.62, 0.47], [5.05, 7.71, 1.61], [5.83, 1.91, 8.34], [5.58, 10.57, 2.92], [7.89, 4.02, 7.19], [6.11, 7.12, 6.42], [5.63, 8.12, 9.32], [5.08, 2.02, 0.77], [2.53, 4.31, 1.2], [0.54, 6.24, 4.06], [8.14, 3.36, 10.71]], "N": [[3.91, 0.54, 8.84], [9.22, 7.85, 0.35], [4.56, 3.31, 7.39], [0.87, 4.93, 2.33], [0.43, 5.99, 9.77], [3.67, 4.2, 4.92], [9.36, 10.24, 9.47], [8.02, 2.02, 7.26], [1.33, 10.54, 3.76], [5.23, 8.64, 7.38], [9.63, 2.35, 9.72], [0.57, 2.04, 7.61], [1.56, 3.02, 10.56], [1.41, 0.02, 0.5], [9.52, 10.7, 1.3], [3.94, 8.32, 10.62], [5.68, 0.82, 6.61], [6.81, 6.8, 2.64], [1.92, 4.21, 7.87], [6.55, 9.3, 1.54], [9.6, 6.66, 2.94], [6.63, 9.79, 9.59], [0.71, 1.9, 2.37], [9.69, 4.76, 7.67], [6.64, 1.33, 1.95], [4.31, 5.66, 2.18], [2.55, 9.59, 6.11], [4.13, 0.28, 1.13]], "O": [[7.06, 5.21, 5.84], [2.93, 1.44, 6.43], [2.38, 6.93, 3.69], [7.91, 7.58, 5.37], [3.29, 5.39, 10.42], [6.83, 10.21, 4.38], [6.16, 4.01, 0.65], [0.58, 2.48, 4.9], [6.44, 2.33, 4.64], [5.91, 6.52, 10.7], [1.44, 5.49, 5.72], [9.0, 5.13, 10.51], [8.18, 10.0, 6.95], [6.94, 4.0, 8.93], [9.89, 4.71, 4.75], [3.55, 2.78, 1.93], [4.02, 0.88, 3.9], [0.17, 10.2, 7.16], [7.27, 4.25, 3.03], [9.28, 3.1, 1.5], [0.51, 8.09, 5.15], [4.4, 2.94, 9.86], [9.34, 9.22, 3.62], [1.09, 7.69, 0.82], [2.55, 6.99, 7.9], [1.45, 8.96, 9.28], [9.72, 0.21, 5.31], [10.11, 7.76, 7.43], [4.53, 6.69, 5.32], [8.9, 1.92, 3.77], [5.18, 6.0, 7.99], [7.62, 7.48, 8.41], [4.16, 8.93, 3.06], [6.8, 1.67, 10.21]]}}, "density": {"method": "The volume that VASP's r²SCAN+rVV10 gave after the learned potential's quench.", "known_error": "It was 4% from the measured density (root mean square) in 45 oxide glasses and dense films.", "g_per_cm3": 9.55}, "thermal_conductivity": {"method": "Calculated by the harmonic theory of Allen and Feldman, in r²SCAN+rVV10 without spin, by our plane-wave PAW DFT code. That relaxed the cell's atoms again at its volume, to 0.003 eV/Å, and found its force constants by perturbation theory, at 500 eV and Γ. They were interpolated to 4×4×4 wavevectors, with the long-ranged forces of the Born charges. A mode's diffusivity sums its couplings to the others by the heat flux, and we gave that sum's delta function a Gaussian's standard deviation of 1.1 meV, which is four spacings of the lower half of the modes. The modes have Bose–Einstein statistics, and the structure is frozen at every temperature. Anharmonicity, the long free paths of sound waves, any electrons' heat and a film's interfaces are left out.", "known_error": "It usually reads low, and it failed its check on films. For about 55 bulk oxide glasses at room temperature, it gave a median 0.8 of the measured value, and 0.65 to 1.1 for eight in ten. About a quarter of those were measured as diffusivities, which we multiplied by our own heat capacities. For 19 oxide and nitride films the median was 0.8 too, but that range was 0.5 to 1.6, and it predicted the changes between one laboratory's films no better than assuming none. In–Zn and In–Ga–Zn oxides read 0.45 to 0.75, and no oxide of Hf or Zr could be checked. Other temperatures are nearly unchecked, and the cold values can be much lower still, as Si₃N₄'s was at 100 K.", "at_300_k_w_per_m_k": 0.804, "along_x_y_and_z_at_300_k_w_per_m_k": [0.783, 0.808, 0.82], "by_temperature_w_per_m_k": {"100 K": 0.397, "150 K": 0.541, "200 K": 0.655, "250 K": 0.74, "300 K": 0.804, "400 K": 0.885, "500 K": 0.931, "600 K": 0.959}}, "dielectric_response": {"method": "Perturbation theory in r²SCAN+rVV10 by our DFT code, on a shifted 2×2×2 mesh, with the ions' part from the harmonic modes at Γ. One soft mode can dominate that part in a cell.", "known_error": "These weren't themselves checked against measurements. In 356 oxide cells both constants were a median 2% above those of a method in VASP, whose static constant erred by about 25% against measured oxides. That one was 1.6 to 1.8 times too high for five of nine films with much La or Zr, and only 0.4 to 0.6 of the four highest measured constants, those of Nb₂O₅, SrTa₂O₆, LaLuO₃ and a bismuth borate.", "electronic_dielectric_constant": 5.69, "static_dielectric_constant": 25.0, "mean_born_charges_e": {"Al": 3.01, "Hf": 4.83, "N": -3.21, "O": -2.68}}, "notes_on_the_results": {"remarks": ["1 of the 6 melts showed Bragg peaks at first, and ended amorphous only when cooled again, faster."]}, "run_times": ["r²SCAN+rVV10 relaxation, perturbation theory with a field and Allen–Feldman sums in our DFT code (101 atoms): 1,016 s on 16 vCPUs (AMD EPYC)."]}